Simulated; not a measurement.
{"formula": "Ca2Hf7O16", "space_group": "R-3", "property": "point defect", "of": {"defect": "Nb on Hf's site", "site": ["Hf", "3a", 0, 0, 0]}, "method": {"name": "HSE06 supercell at one k-point, with the atoms held where r²SCAN left them after a search in PBEsol, and corrected for its size", "program": "VASP 6.6.1, with our DFT code for the band gap and the permittivities, and pydefect 0.10.1 for the correction"}, "notes": ["Where Nb has a partly filled d or f shell, its levels are less sure, since its structures and spins come from semilocal functionals, and a hybrid too can misplace such a shell.", "Each charge's spin was chosen at a k-point that splits degenerate levels, and in PBEsol unless another came close there, so a higher one may be the true one. Only the nearest neighbours are listed, so longer bonds may be left out.", "The remaining notes are on the crystal's structure and ground state.", "The gap in r²SCAN is typically 20 to 30% too narrow, by our tests."], "caution": "Some of these results are doubtful; see the notes after them.", "structure": {"cell": {"a": 6.327, "c": 26.355}, "sites": [["Ca", "6c", 0, 0, 0.3333], ["Hf", "3a", 0, 0, 0], ["Hf", "18f", 0.0016, 0.3725, 0.8859], ["O", "6c", 0, 0, 0.238], ["O", "6c", 0, 0, 0.4263], ["O", "18f", 0.0076, 0.2882, 0.9596], ["O", "18f", 0.0135, 0.2876, 0.1361]], "relaxed_in": "r²SCAN", "starting_structure": "a calculated one from the Materials Project"}, "values": {"host_band_gap_eV": 5.98, "stable_charges": null, "transition_levels": [{"charges": "+1/0", "above_valence_band_eV": 3.92, "below_conduction_band_eV": 2.06}, {"charges": "0/-2", "above_valence_band_eV": null, "below_conduction_band_eV": null}, {"charges": "-2/-3", "above_valence_band_eV": 5.53, "below_conduction_band_eV": 0.45}]}, "ground_state": {"method": "r²SCAN", "program": "our DFT code", "energy_above_hull_meV_per_atom": 3, "magnetic_order": "none"}, "notes_on_the_results": {"notes": ["Charges from +1 to −3 were calculated, in a supercell of 75 atoms whose images lie 9.5 Å apart. There, at one mean-value k-point, away from Γ, VASP relaxed 18 defect structures with PBEsol, and then, with r²SCAN, the best at each charge that the defect held. A relaxation stops, often at its first step in the second functional, once it is predicted to gain under 4 meV more in the first or 8 meV in the second, and that gain is counted. One that runs out of steps may have up to 50 meV left. The size correction (after Kumagai and Oba) uses a static permittivity of 18.3 to 18.9 by axis. Of two sites it is on the one that is lowest at a charge of +1, by 0.39 eV in PBEsol. Its other charges were started only there, and on another site its levels may differ.", "VASP then ran HSE06 on five of the defect's structures and on the perfect cell, with the atoms held. Those are the states that were stable in r²SCAN or might become so, with any other spin that lay lowest in PBEsol but that neither of the two could hold, and the hybrid hasn't tested any other charge. The valence-band top is the perfect cell's highest level, moved by r²SCAN's step from its k-point to the true top, and the gap of 6.0 eV is HSE06's by our DFT code. These values leave out spin–orbit coupling, which hardly changes the ground state's gap.", "At a charge of −1 it was run only without spin, between two states that have spin. So a lower state there may have been missed, and the level that skips it isn't settled.", "As the Fermi level rises through the gap, the defect's charge seems to go from +1 to 0, then −2, then −3. (+1/0) lies 3.92 eV above the valence-band top and 2.06 eV below the conduction-band bottom. (0/−2) isn't settled, and came out 4.96 eV above the valence-band top and 1.01 eV below the conduction-band bottom. It takes more than one electron at once (negative U), and there the charge −1 lies 0.19 eV higher. (−2/−3) lies 5.53 eV above the valence-band top and 0.45 eV below the conduction-band bottom.", "Counting from the valence-band top, the study from r²SCAN's energies, in the same gap, has (+1/0) at 3.98 eV; (0/−2) at 4.86 eV; (−2/−3) at 5.37 eV.", "At a charge of +1, it has 6 O at 2.02 Å, where Hf had 6 O at 2.09 Å. At a charge of 0, with one unpaired electron and 93% of the atoms' spin on one Nb, it has 6 O at 2.10 Å, where Hf had 6 O at 2.09 Å. At a charge of −2, with one unpaired electron and 87% of the atoms' spin on one Nb, it has 6 O at 2.13 to 2.28 Å, where Hf had 6 O at 2.09 Å, and lies 0.3 Å off the site. At a charge of −3, it has 6 O at 1.99 to 2.09 Å, where Hf had 6 O at 2.09 Å.", "In the study in r²SCAN, the last electron at a charge of −3 is bound hardly more deeply, if at all, than one that traps itself in the perfect crystal, which gains perhaps 1.08 eV with its self-interaction avoided. So it may belong or pass to the host, and that charge may not be stable. HSE06 often makes so wide a gap too narrow, by a few tenths of an eV or, in the widest, by over 2 eV, so levels may lie further from one edge or both than is given, and one just inside the true gap may be missed."], "on_the_method": {"known_error": "Twenty donors' levels were 0.13 eV from measured ones on average, but the eight deeper than 0.1 eV were 0.3 off and the worst 1.2."}}, "run_times": {"this_property": ["Our DFT code, r²SCAN single point (25 atoms, 32 k-points): 12 s on 4 vCPUs (Intel Xeon 6975P-C).", "Our DFT code, HSE06 single point with band energies (25 atoms, 25 k-points, bands at 2 k-points): 86 s on 16 vCPUs (AMD EPYC).", "Our DFT code, r²SCAN single point with band energies (25 atoms, 81 k-points, bands at 4 k-points): 24 s on 4 vCPUs (Intel Xeon 6975P-C).", "Our DFT code, r²SCAN DFPT Γ-point phonons, permittivity and Born charges with their ground state (25 atoms, 32 k-points, further k-points of its own for the field's response): 3.0 min on 4 vCPUs (AMD EPYC 9R45).", "pydefect, finite-size charge corrections, 23 runs: 2 to 3 s each on 4 vCPUs (AMD EPYC), summing to 49 s.", "Its runs, timed or not, include those on the perfect crystal, and the semilocal search for the defect's structures."]}}